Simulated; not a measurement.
{"formula": "Y3In3HfSe8", "space_group": "R-3m", "property": "Seebeck coefficient against doping and temperature", "of": {"carriers": "holes"}, "method": {"name": "Boltzmann equation at a constant relaxation time, on r²SCAN's bands with spin–orbit coupling and without rVV10", "program": "The DFT code and BoltzTraP2 26.3.1", "known_error": "In our tests on 18 doped crystals with gaps under 1 eV in r²SCAN, it missed 76 measured coefficients by 24 μV/K in the median, and nine in ten by under 100."}, "notes": ["BoltzTraP2 interpolated the bands from 93 k-points that symmetry leaves distinct, and misses further points near the edges by about 1 meV.", "The undoped values hang on the gap, and the coefficient above all on the assumption that electrons and holes have the same relaxation time. At 300 K they hold only for a perfect crystal, since a real one's defects can outnumber so few carriers.", "Each mass is that of one parabolic band with as many holes and the same conductivity or Seebeck coefficient. Those are of the holes alone, and count the undoped crystal's own among them.", "The values without an axis are for grains of all orientations side by side.", "While one sign of carrier conducts, the coefficient depends on how the relaxation time changes with energy, and not on its length. The second set of values has scattering in proportion to the density of states, which in doped crystals missed measurements by more, nearly always falling short, and sometimes had the wrong sign.", "The highest power factor is sought among the dopings of 10¹⁷ to 10²¹ per cm³ that give the coefficient the carriers' own sign, and leave the Fermi level within 0.5 eV of the gap.", "Doping only moves the Fermi level in the static crystal's bands, which is crude at 10²¹ per cm³. Phonon drag and polarons are left out, and whether the crystal can be so doped or so heated isn't calculated."], "caution": "Some of these results are doubtful; see the notes after them.", "values": {"net_doping_per_cm3": [1e+18, 1e+19, 1e+20, 1e+21], "seebeck_coefficient_microvolt_per_K": {"300 K": [329, 149, 42, null], "600 K": [228, 224, 82, null], "900 K": [125, 200, 117, null]}, "seebeck_coefficient_with_scattering_by_density_of_states_microvolt_per_K": {"300 K": [278, 107, 19, null], "600 K": [292, 176, 41, null], "900 K": [218, 194, 65, null]}, "seebeck_coefficient_by_axis_microvolt_per_K": {"a": {"300 K": [330, 150, 44, null], "600 K": [78, 221, 85, null], "900 K": [-30, 128, 121, null]}, "c": {"300 K": [328, 148, 41, null], "600 K": [364, 227, 79, null], "900 K": [304, 258, 114, null]}}, "conductivity_over_relaxation_time_1e18_per_ohm_m_s": {"300 K": [0.11, 1.1, 9.2, null], "600 K": [0.22, 1.1, 8.9, null], "900 K": [0.88, 1.3, 8.5, null]}, "conductivity_over_relaxation_time_by_axis_1e18_per_ohm_m_s": {"a": {"300 K": [0.065, 0.64, 5.5, null], "600 K": [0.16, 0.62, 5.4, null], "900 K": [0.71, 0.89, 5.2, null]}, "c": {"300 K": [0.21, 2.0, 16, null], "600 K": [0.35, 1.9, 16, null], "900 K": [1.2, 2.3, 15, null]}}, "undoped_seebeck_coefficient_microvolt_per_K": {"300 K": 230, "600 K": 135, "900 K": 108}, "undoped_seebeck_coefficient_with_scattering_by_density_of_states_microvolt_per_K": {"300 K": 534, "600 K": 298, "900 K": 219}, "undoped_seebeck_coefficient_by_axis_microvolt_per_K": {"a": {"300 K": -103, "600 K": -71, "900 K": -53}, "c": {"300 K": 648, "600 K": 392, "900 K": 310}}, "undoped_conductivity_over_relaxation_time_1e18_per_ohm_m_s": {"300 K": 0.0029, "600 K": 0.18, "900 K": 0.85}, "undoped_conductivity_over_relaxation_time_by_axis_1e18_per_ohm_m_s": {"a": {"300 K": 0.0024, "600 K": 0.15, "900 K": 0.71}, "c": {"300 K": 0.0039, "600 K": 0.24, "900 K": 1.1}}, "undoped_carriers_of_each_sign_per_cm3": {"300 K": 1.8e+16, "600 K": 1.2e+18, "900 K": 6.4e+18}, "fermi_level_below_the_valence_band_top_eV": {"300 K": [-0.03, 0.05, 0.25, null], "600 K": [-0.09, 0.01, 0.24, null], "900 K": [-0.08, -0.03, 0.22, null]}, "conductivity_mass_in_electron_masses": {"300 K": [0.25, 0.25, 0.31, null], "600 K": [0.27, 0.27, 0.32, null], "900 K": [0.29, 0.29, 0.33, null]}, "seebeck_mass_in_electron_masses": {"300 K": [0.28, 0.28, 0.3, null], "600 K": [0.28, 0.29, 0.31, null], "900 K": [0.3, 0.3, 0.31, null]}, "highest_power_factor_over_relaxation_time_1e10_W_per_m_K2_s": {"300 K": 2.5, "600 K": 6.6, "900 K": 12}, "doping_at_that_power_factor_per_cm3": {"300 K": 1e+19, "600 K": 4e+19, "900 K": 8e+19}, "seebeck_coefficient_at_that_power_factor_microvolt_per_K": {"300 K": 136, "600 K": 136, "900 K": 130}, "gap_of_these_bands_eV": 0.32}, "structure": {"cell": {"a": 8.061, "c": 23.005}, "sites": [["Y", "9d", 0.5, 0, 0.5], ["In", "9e", 0.5, 0, 0], ["Hf", "3b", 0, 0, 0.5], ["Se", "6c", 0, 0, 0.2371], ["Se", "18h", 0.1578, 0.8422, 0.5682]], "relaxed_in": "r²SCAN+rVV10", "starting_structure": "a calculated one from the Alexandria database"}, "ground_state": {"method": "r²SCAN+rVV10", "program": "dft", "energy_above_hull_meV_per_atom": 38, "magnetic_order": "none"}, "notes_on_the_results": {"notes": ["The undoped crystal's own electrons and holes change the coefficient by 10 μV/K or more up to 10¹⁸ per cm³ at 600 K and up to 10¹⁹ at 900 K, and the second set's often at heavier doping and lower temperature too. Those values hang on the gap, and on giving electrons and holes the same relaxation time. r²SCAN usually makes a gap too narrow. HSE06 gives these bands a gap of 0.60 eV.", "The bands have a gap of 0.32 eV, against a gap of 0.34 eV without spin–orbit coupling.", "Within 0.3 eV of their top, the valence bands have maxima at the zone-boundary point k = (0, 0, 1.5) (one valley). Here k is in the reciprocal axes of the conventional cell. Valleys with a barrier of under 15 meV between them count as one.", "A null Seebeck coefficient at one doping is where the Fermi level would lie over 0.5 eV beyond the gap, which wasn't calculated.", "The remaining notes are on the crystal's structure and ground state.", "In r²SCAN+rVV10, a gap as narrow as this crystal's is often half the real one, or less."]}, "run_times": {"this_property": ["r²SCAN single point, 2 runs (15 atoms): 9 s (25 k-points) and 16 s (108 k-points) on 4 vCPUs (AMD EPYC).", "r²SCAN single point with band energies (15 atoms, 4×4×4 k-mesh, bands at 52 k-points): 16 s on 16 vCPUs (AMD EPYC).", "r²SCAN single point with band energies (15 atoms, 4×4×4 k-mesh, bands at 22 k-points): 30 s on 4 vCPUs (AMD EPYC).", "r²SCAN+SOC single point with band energies, 4 runs (15 atoms, 4×4×4 k-mesh): from 33 s (bands at 16 k-points) to 1.9 min (bands at 71 k-points) on 16 vCPUs (Intel Xeon), summing to 3.8 min.", "BoltzTraP2, band interpolation and Boltzmann transport (15 atoms, 8 bands, 93 irreducible k-points): 5 s on 4 vCPUs (Intel Xeon).", "BoltzTraP2, band interpolation and search for valleys (15 atoms, 8 bands, 93 irreducible k-points): 4 s on 4 vCPUs (Intel Xeon).", "Together these used 70 vCPU-minutes."]}}